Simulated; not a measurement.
{"material": "amorphous Ta₈₀Ti₂₀ oxide", "family": "optical oxide films and glasses", "design": {"base": "Ta", "second": "Ti", "second_percent": 20, "third": null, "third_percent": 0, "fourth": null, "fourth_percent": 0}, "nominal_atomic_percent": {"O": 70.59, "Ta": 23.53, "Ti": 5.88}, "method": "The learned potential PET-MAD-S 1.6 cooled 6 melts of about 102 atoms (starting temperature 4100 to 4500 K) at 91 to 99 K/ps, with its pressure corrected to DFT's, to 45% of their starting temperature, and then to 300 K in a few ps. r²SCAN+rVV10 then relaxed each glass's atoms and volume at 0 K. Springs kept the hot anions from pairing. So fast a quench leaves more disorder than a real glass has, and the composition may really crystallise or unmix. VASP then calculated the cells in r²SCAN+rVV10 at one k-point, without spin. A cell counts as relaxed if no force is over 0.15 eV/Å. A learned potential proposes how the ions follow a strain or a field, and directions in which it slides are pinned. That can leave one cell's modulus a fifth too high. The moduli are Voigt's averages, an upper bound. Neighbours are counted within 1.32 times the cation's usual distance to its three nearest anions, and their means are over the cations. The mean bond length averages each kind of bond's median. The formation energy is from the elements' crystals and molecules, whose runs had their own cutoff and k-meshes, with no correction. The electrons' responses are plain r²SCAN's. The spectrum is of independent electrons on a finer mesh, with the empty bands raised by HSE06's shift. Tauc's line is fitted where α is 30,000 to 200,000 per cm, and no gap is given where it ends well below the cells' lowest transitions. The index is at 633 nm, from ε∞ in a finite field, with that spectrum's dispersion.", "check_against_measurements": {"summary": "Against measurements on dense films and bulk glasses of oxides and oxynitrides, this method's mean error, and its root-mean-square error in a change, were: density 1% low and 5% (45 cases); Young's modulus 18% low and 21% (29 cases); index 1% high and 3% (34 cases); dielectric constant κ 3% low and 37% (76 cases); Tauc gap 13% low and 23% (31 cases, and 1 with no value). Over amorphous materials of all sorts, they were 1% high and 2% for 50 bond lengths, and 1% high and 13% for 53 coordination numbers. No formation energy or thermal conductivity was compared.", "properties": {"density": {"bar": "met", "least_change_taken_as_resolved": "12%"}, "Young's modulus": {"bar": "missed, with an error in a change of 21% (23% among films), against a bar of 11% and 64% for predicting no change", "least_change_taken_as_resolved": "26%"}, "refractive index": {"bar": "missed, with an error in a change of 4.1% among films, against a bar of 3.5% and 19% for predicting no change", "least_change_taken_as_resolved": "7%"}, "dielectric constant κ": {"bar": "missed, with an error in a change of 37% (45% among films), against a bar of 15% and 90% for predicting no change", "least_change_taken_as_resolved": "57%"}, "Tauc gap": {"bar": "missed, with an error in a change of 23%, against a bar of 9% and 39% for predicting no change", "least_change_taken_as_resolved": "26%"}, "mean bond length": {"bar": "missed, with an error in a change of 2.7% among films, against a bar of 2% and 22% for predicting no change", "least_change_taken_as_resolved": "4%"}, "mean coordination number": {"bar": "missed, with an error in a change of 13% (15% among films), against a bar of 10% and 69% for predicting no change", "least_change_taken_as_resolved": "17%"}}}, "density_g_per_cm3": {"mean": 6.831, "standard_error": 0.111, "cells": 6}, "youngs_modulus_gpa": {"mean": 97.1, "standard_error": 6.267, "cells": 6}, "refractive_index": {"mean": 2.121, "standard_error": 0.026, "cells": 4}, "static_dielectric_constant": {"mean": 18.272, "standard_error": 0.885, "cells": 4}, "tauc_gap_ev": {"mean": 4.496, "standard_error": 0.045, "cells": 4}, "mean_coordination": {"mean": 5.6, "standard_error": 0.059, "cells": 6}, "mean_bond_length_angstrom": {"mean": 1.949, "standard_error": 0.006, "cells": 6}, "formation_energy_ev_per_atom": {"mean": -3.068, "standard_error": 0.008, "cells": 6}, "reuss_lower_bound_on_youngs_modulus_gpa": 88.381, "neighbours": {"O": {"Ta": {"number": 1.896, "median_distance_angstrom": 1.96}, "Ti": {"number": 0.438, "median_distance_angstrom": 1.9}}, "Ta": {"O": {"number": 5.688, "median_distance_angstrom": 1.96}}, "Ti": {"O": {"number": 5.25, "median_distance_angstrom": 1.9}}}, "spectrum": {"note": "Near and below the gap it includes the defect states that so fast a quench leaves.", "photon_energy_ev": [3.5, 4.0, 4.5, 5.0, 5.5, 6.0, 6.5, 7.0, 7.5], "epsilon_2": [0.0, 0.0, 0.061, 0.757, 2.657, 4.61, 5.446, 5.608, 5.215]}, "notes_on_the_results": {"remarks": ["HSE06's highest filled and lowest empty levels at Γ, which may be a defect's, lie 4.36, 4.49, 4.46, 4.50 eV apart in the cells. It puts the six levels on each side of the gap 1.15 eV further apart, on average, than r²SCAN does.", "Tauc's line is fitted to the cells' mean r²SCAN spectrum of independent electrons, raised by that much, where α is 30,000 to 200,000 cm⁻¹. α first reaches 10,000 cm⁻¹ at 4.60 eV and 100,000 cm⁻¹ at 5.10 eV.", "The cells' own indices are 2.149, 2.042, 2.142, 2.149, and those cells' mean density is 6.759 g/cm³."]}, "run_times": ["melt and quench on the learned potential PET-MAD-S 1.6 (with VASP's single points, to correct its pressure), 6 runs (102 atoms): 7,784 to 9,038 s each on 4 vCPUs (AMD EPYC).", "r²SCAN+rVV10 relaxation in VASP, 6 runs (102 atoms): 501 to 2,742 s each on 16 vCPUs (AMD EPYC, Intel Xeon).", "r²SCAN response to a field in VASP, 4 runs (102 atoms): 1,270 to 4,110 s each on 16 vCPUs (AMD EPYC, Intel Xeon).", "r²SCAN+rVV10 force constants in VASP, 4 runs (102 atoms): 548 to 1,206 s each on 16 vCPUs (AMD EPYC, Intel Xeon).", "r²SCAN+rVV10 elastic constants in VASP, 6 runs (102 atoms): 1,158 to 1,487 s each on 16 vCPUs (AMD EPYC, Intel Xeon).", "HSE06 levels in VASP, 4 runs (102 atoms): 323 to 392 s each on 16 vCPUs (AMD EPYC).", "r²SCAN optical spectrum in VASP, 4 runs (102 atoms): 634 to 1,005 s each on 16 vCPUs (AMD EPYC, Intel Xeon).", "r²SCAN response to a field in VASP (again, by damped steps, as the Born charges had missed their sum rule), 2 runs (102 atoms): 4,344 to 5,020 s each on 16 vCPUs (AMD EPYC)."]}